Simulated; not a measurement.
{"fragment": "SiHCl3", "formula": "SiHCl3", "face": "Rh(111)", "about": "Part of a network of reactions for the thermal atomic layer deposition of Rh on itself. The slab was cut from the crystal at rev-vdW-DF2's lattice (a = 3.811 Å), and is 6.6 Å thick, with its lowest 50% of atoms held. In rev-vdW-DF2's tests of this slab with Cl, CO and an adatom, a finer k-mesh than the energies' moved an energy of adsorption by up to 0.01 eV (0.6%), a wider cell (where the site was the same) by 0.04 eV (2.1%), and more held layers by 0.06 eV (3.0%), where the percentages are of those energies' mean size. The clean slab has no moment in rev-vdW-DF2, but r²SCAN+rVV10 has a magnetic state that is 3 meV an atom lower, which isn't used.", "method": "Plane-wave PAW DFT. rev-vdW-DF2 made the structures and vibrations, from starts that learned potentials proposed, and r²SCAN+rVV10, optB88-vdW and RPBE are single points on those structures. optB88-vdW is close kin to rev-vdW-DF2, so their agreement shows little, and RPBE has no dispersion, so it binds large fragments too weakly. A star marks what is adsorbed. Each fragment is alone in its cell on a clean face, where a film that grows is crowded and rough. Energies are electronic, with no zero-point energy unless they say so. The slab is Rh64, with its lowest 32 atoms held, in a cell of 1.01 nm² by 25 Å, with a dipole correction. Its k-mesh is 2×2 shifted for structures and 3×3 shifted for energies, which are extrapolated from a Gaussian smearing of 0.2 eV. Each energy had a search for lower electronic states. rev-vdW-DF2's also tested for a magnet, and the other methods have spin only where it found one. Free molecules and solids were relaxed in rev-vdW-DF2 too, in cells and meshes of their own, and each method has one cutoff for them and the slab. Atoms count as bonded within 1.22 times the sum of their covalent radii plus 0.1 Å, and hollows of different stacking aren't told apart. Wavenumbers are with the slab held still, so by the reduced mass the stretch of a bond to one of its atoms is too low, by up to about half where that atom is much the lighter.", "search": "The learned potential PET-MAD relaxed 112 starts, which were made by bringing the free molecule down onto the face, so a form that lies behind a barrier isn't among them. It then tried 64 changes to the lowest. Another learned potential relaxed 144 more starts. DFT relaxed 4 of the proposed structures.", "known_errors": ["Against 9 binding energies of H, O and small molecules on Ru, Rh and Ir, derived from measurements, the mean absolute error was 0.33 eV (29% of the mean size) in rev-vdW-DF2, 0.49 (43%) in r²SCAN+rVV10, 0.33 (29%) in optB88-vdW and 0.29 (25%) in RPBE. In rev-vdW-DF2, all of them were too strong. RPBE's error is mostly that of NH₃ and two alkanes, which it binds too weakly or not at all. In rev-vdW-DF2, 7 differences between them of over 0.2 eV (0.61 on average) were 25% off, and 100% had the right sign. So rev-vdW-DF2 missed our pass mark (0.2 eV and 25%, with differences under 50% off and 85% right in sign). Trends between faces are barely tested. No measured case had a halogen, a precursor or a large ligand, or was on Mo or a compound.", "A random 75 early fragments were searched again, about three times as hard and from another seed. In rev-vdW-DF2 that found a state over 0.1 eV lower (3% of a mean formation energy) in 6 of them, by at most 0.8 eV. The larger ones among them had had about 50 to 65 starts on PET-MAD, where later ones have 112."], "first_starts_that_became_something_else_on_PET-MAD": {"SiCl3* + H*": 49, "SiCl2* + Cl* + H*": 6}, "adsorption_energy_eV": {"reaction": "SiHCl3(g) → SiHCl3*", "rev-vdW-DF2": -0.54, "r²SCAN+rVV10": -0.77, "optB88-vdW": -0.64, "RPBE": 0.54, "range": "1.31 eV, 210% of their mean size (0.23 eV without RPBE)", "signs": "differ, but only by RPBE's"}, "formation_energy_eV": {"reaction": "3 HCl(g) + SiH4(g) → SiHCl3* + 3 H2(g)", "rev-vdW-DF2": -2.96, "r²SCAN+rVV10": -3.31, "optB88-vdW": -3.14, "RPBE": -1.6, "range": "1.71 eV, 62% of their mean size (0.35 eV without RPBE)", "signs": "agree"}, "desorption": {"about": "Whole, by detailed balance with an ideal gas, assuming that every collision sticks with no barrier, on 15 sites a nm². It may react sooner. The adsorbate's atoms vibrate harmonically on a rigid slab, with imaginary modes and those under 50 cm⁻¹ raised to that, which understates the entropy of what is loosely bound.", "°C": [200, 300, 400], "rev-vdW-DF2_zero_point_change_on_adsorbing_eV": 0.01, "free_energy_of_adsorption_at_10_Pa_eV": {"rev-vdW-DF2": [0.64, 0.87, 1.1], "r²SCAN+rVV10": [0.41, 0.64, 0.87], "optB88-vdW": [0.54, 0.77, 1.0]}, "log10_rate_constant_per_s": {"rev-vdW-DF2": [10.7, 11.5, 12.0], "r²SCAN+rVV10": [8.2, 9.4, 10.2], "optB88-vdW": [9.6, 10.6, 11.2], "range": [2.5, 2.1, 1.8]}, "unbound_at_this_structure_or_too_weakly_bound_for_a_rate_in": ["RPBE"]}, "in_rev-vdW-DF2": {"bonded": "Cl to 1 Rh", "bonds_to_the_slab_Å": {"Cl5–Rh(s)": [2.77]}, "own_bonds_Å": {"Cl1–Si2": 2.04, "Si2–H3": 1.48, "Si2–Cl4": 2.04, "Si2–Cl5": 2.06}, "bader_charge_e": 0.02, "bader_charges_e": {"Cl1": -0.72, "Si2": 2.79, "H3": -0.61, "Cl4": -0.72, "Cl5": -0.71}, "work_function_eV": {"clean": 5.43, "with_it": 4.48}, "d_band_centre_of_the_bonded_atoms_when_clean_eV": -1.77, "largest_move_of_a_slab_atom_Å": 0.05, "wavenumbers_cm-1": "25 28 34 35 35 48 160 162 228 452 535 555 730 746 2229", "poses_and_their_eV_above_it_on_the_structures_mesh": [["Cl to 1 Rh", 0.0], ["no bond to the slab", 0.0]], "structure_Å": "Cl1 0.00 0.00 3.06; Si2 -1.71 -0.95 3.65; H3 -1.84 -0.88 5.12; Cl4 -1.66 -2.91 3.05; Cl5 -3.34 -0.02 2.79; Rh(s) -3.04 -0.18 0.05"}, "doubts": ["Some of these results are doubtful; see the notes after them."], "notes_on_the_results": {"doubts": ["In DFT 2 of its 4 starts didn't stay whole, and the lowest of those became SiCl3* + H*, so this minimum may be a high and short-lived one, whose energy is no guide to how strongly the face binds it."]}, "run_times": ["a search for a fragment's poses with the learned potential PET-MAD (69 atoms): 496 s on 16 vCPUs (AMD EPYC).", "relaxations with a learned potential, and not DFT (69 atoms): 8 s on one shared H100.", "rev-vdW-DF2 relaxation of a slab, 5 runs (64 to 69 atoms): 27 to 538 s each on 16 vCPUs (AMD EPYC, Intel Xeon).", "rev-vdW-DF2 single point on a slab, with a search for lower electronic states, 3 runs (64 to 69 atoms): 18 to 247 s each on 16 vCPUs (AMD EPYC).", "r²SCAN+rVV10 single point on a slab, with a search for lower electronic states, 2 runs (64 to 69 atoms): 101 to 120 s each on 16 vCPUs (AMD EPYC).", "optB88-vdW single point on a slab, with a search for lower electronic states, 2 runs (64 to 69 atoms): 40 to 52 s each on 16 vCPUs (AMD EPYC).", "RPBE single point on a slab, with a search for lower electronic states, 2 runs (64 to 69 atoms): 29 to 58 s each on 16 vCPUs (AMD EPYC, Intel Xeon).", "rev-vdW-DF2 force constants of an adsorbate by finite differences in the DFT code (69 atoms): 366 s on 16 vCPUs (AMD EPYC)."]}